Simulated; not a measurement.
{"formula": "BaYCuTe3", "space_group": "P2_1/m", "property": "electric field gradients and quadrupole couplings", "method": {"name": "r²SCAN+rVV10", "program": "dft", "known_error": "In our tests on 74 crystals, 83 quadrupole couplings of various elements lay typically 10% from the measured ones, and within 25% four times in five, though small ones can be far off."}, "notes": ["The gradients are for atoms at rest. Vzz is the tensor's principal value of largest size. A coupling is the size of eQVzz/h, for the isotope's tabulated quadrupole moment Q (Stone, IAEA, INDC(NDS)-0833, 2021). A site's number counts its element's sites in the structure's order.", "Spin–orbit coupling is left out, which can move the gradients at and beside Te. In our tests it moved some heavy elements' by next to nothing, and Bi's in Bi₂Se₃ by over half.", "The remaining notes are on the crystal's structure and ground state.", "r²SCAN+rVV10 puts Cu's and Ag's filled d levels too high, so such a compound's gap is typically 0.6 to 1.1 eV too narrow, and can close."], "structure": {"cell": {"a": 9.343, "b": 4.397, "c": 9.773, "beta": 105.12}, "sites": [["Ba", "2e", 0.1904, 0.25, 0.2472], ["Y", "2e", 0.6745, 0.25, 0.1575], ["Cu", "2e", 0.0754, 0.25, 0.5822], ["Te", "2e", 0.1053, 0.25, 0.864], ["Te", "2e", 0.552, 0.25, 0.8296], ["Te", "2e", 0.7845, 0.25, 0.4757]], "relaxed_in": "r²SCAN+rVV10", "starting_structure": "a calculated one from the Open Quantum Materials Database"}, "values": {"sites": {"Ba": {"Vzz_1e21_V_per_m2": 2.4, "asymmetry": 0.03, "isotope": "137Ba", "quadrupole_coupling_size_MHz": 13.7, "highest_NQR_line_MHz": 6.85}, "Y": {"Vzz_1e21_V_per_m2": -1.42, "asymmetry": 0.06}, "Cu": {"Vzz_1e21_V_per_m2": 1.41, "asymmetry": 0.22, "Vzz_axis": "along c (towards a neighbouring Te)", "isotope": "63Cu", "quadrupole_coupling_size_MHz": 7.51, "highest_NQR_line_MHz": 3.78}, "Te1": {"Vzz_1e21_V_per_m2": 9.0, "asymmetry": 0.07}, "Te2": {"Vzz_1e21_V_per_m2": -2.82, "asymmetry": 0.45}, "Te3": {"Vzz_1e21_V_per_m2": -14.5, "asymmetry": 0.37}}}, "ground_state": {"method": "r²SCAN+rVV10", "program": "dft", "energy_above_hull_meV_per_atom": 27, "magnetic_order": "none"}, "notes_on_the_results": {"notes": ["By Löwdin's projections, Cu's d orbitals hold 9.84 electrons, and dxy + dx²−y² − (dxz + dyz)/2 − dz² is +0.01, with z along the axis of Vzz. These counts move charge from anions to cations, so they compare only between sites with like neighbours, and to about 0.03 electron. A positive imbalance makes Vzz more positive, but uneven p orbitals, which aren't counted, often outweigh it.", "The remaining notes are on the crystal's structure and ground state.", "The crystal lies 27 meV per atom above another structure of this formula, a measured one (COD 1522271) in space group Cmcm."]}, "run_times": {"this_property": ["r²SCAN+rVV10 single point with electric field gradients (12 atoms, 100 k-points): 13 s on 16 vCPUs (AMD EPYC).", "r²SCAN+rVV10 single point (12 atoms, 100 k-points): 21 s on 16 vCPUs (AMD EPYC).", "Together these used 9.1 vCPU-minutes."]}}